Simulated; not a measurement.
{"formula": "CsIn2Sn2Br7", "space_group": "Imm2", "property": "Bader charges", "method": {"name": "r²SCAN+rVV10, with Bader's analysis of the density", "program": "our DFT code", "known_error": "In our tests on over 100 crystals, our DFT code's and VASP's mean charges of an element differed by 0.01 e in the median, and by about 0.3 e at most, in perchlorates, where our DFT code's match a calculation with all the electrons."}, "notes": ["A Bader charge is not an oxidation state: in a salt it's usually smaller, and in an alloy it also counts how the atoms share the space.", "Our own script averages the atoms' charges, and gives any maximum of the density on a bond between two like atoms of a non-metal or metalloid to those atoms.", "The values leave out spin–orbit coupling.", "The remaining notes are on the crystal's structure and ground state.", "The gap of a halide in r²SCAN+rVV10 is typically 25 to 35% too narrow, by our tests.", "With spin–orbit coupling a gap in r²SCAN+rVV10 is usually too narrow, so it needn't be nearer the real one than the gap without."], "values": {"mean_charges_e": {"Cs": 0.88, "In": 0.73, "Sn": 1.13, "Br": -0.66}, "mean_basin_volumes_Å3": {"Cs": 41.7, "In": 30.2, "Sn": 23.8, "Br": 39.8}}, "structure": {"cell": {"a": 5.872, "b": 23.7, "c": 6.356}, "sites": [["Cs", "2a", 0, 0, 0], ["In", "4d", 0, 0.2842, 0.402], ["Sn", "4d", 0, 0.3825, 0.0128], ["Br", "2b", 0, 0.5, 0.1102], ["Br", "4d", 0, 0.1179, 0.5153], ["Br", "4d", 0, 0.2598, 0.8629], ["Br", "4d", 0, 0.4087, 0.6003]], "relaxed_in": "r²SCAN+rVV10", "starting_structure": "a calculated one from the Alexandria database"}, "ground_state": {"method": "r²SCAN+rVV10", "program": "our DFT code", "energy_above_hull_meV_per_atom": 75, "magnetic_order": "none"}, "notes_on_the_results": {"notes": ["The basins leave out 3% of the cell, where the density is under 0.001 electrons per bohr³."]}, "run_times": {"this_property": ["Our DFT code, r²SCAN+rVV10 single point with Bader charges (12 atoms, 100 k-points): 75 s on 4 vCPUs (Intel Xeon)."]}}